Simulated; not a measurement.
{"formula": "SrTiO3", "space_group": "I4/mcm", "property": "point defect", "of": {"defect": "Cl on O's site", "site": ["O", "4a", 0, 0, 0.25]}, "method": {"name": "HSE06 supercell at one k-point, with the atoms held where r²SCAN left them after a search in PBEsol, and corrected for its size", "program": "VASP 6.6.1, with our DFT code for the band gap and the permittivities, and pydefect 0.10.1 for the correction", "known_error": "Twenty donors' levels were 0.13 eV from measured ones on average, but the eight deeper than 0.1 eV were 0.3 off and the worst 1.2."}, "notes": ["Only the nearest neighbours are listed, so longer bonds may be left out.", "A shallow level's depth isn't the hybrid's own, since the model takes its mass and permittivity from the study in r²SCAN. In such a compound of Ti, HSE06's gap may be too wide as well as too narrow, and the levels' depths err with it.", "The remaining notes are on the crystal's structure and ground state.", "The gap in r²SCAN is typically 20 to 30% too narrow, by our tests."], "caution": "Some of these results are doubtful; see the notes after them.", "structure": {"cell": {"a": 5.518, "c": 7.827}, "sites": [["Sr", "4b", 0, 0.5, 0.25], ["Ti", "4c", 0, 0, 0], ["O", "4a", 0, 0, 0.25], ["O", "8h", 0.2333, 0.7333, 0]], "relaxed_in": "r²SCAN", "starting_structure": "a calculated one from the Materials Project"}, "values": {"host_band_gap_eV": 3.39, "stable_charges": [1, 0], "further_charges_may_be_stable": true, "transition_levels": [{"charges": "+1/0", "above_valence_band_eV": 3.39, "below_conduction_band_eV": 0.0, "kind": "shallow donor"}]}, "ground_state": {"method": "r²SCAN", "program": "our DFT code", "energy_above_hull_meV_per_atom": 0, "magnetic_order": "none"}, "notes_on_the_results": {"notes": ["By its imaginary polar vibration the perfect crystal would distort at 0 K, and these numbers are for the undistorted form.", "Charges from +1 to −1 were calculated, in a supercell of 60 atoms whose images lie 9.6 Å apart. There, at one mean-value k-point, away from Γ, VASP relaxed seven defect structures with PBEsol, and then, with r²SCAN, the best at each charge that the defect held. A relaxation stops, often at its first step in the second functional, once it is predicted to gain under 4 meV more in the first or 8 meV in the second, and that gain is counted. One that runs out of steps may have up to 50 meV left. The size correction (after Kumagai and Oba) uses a static permittivity taken as over 200. In our DFT code's perturbation theory with r²SCAN a polar vibration is imaginary, at 88i cm⁻¹, so the crystal has no static permittivity of its own, and that vibration is taken as real and very soft. Of two sites it is on the one that is lowest at a charge of +1, by 0.03 eV in PBEsol. Its other charges were started only there, and on another site its levels may differ.", "VASP then ran HSE06 on two of the defect's structures and on the perfect cell, with the atoms held. Those are the states that were stable in r²SCAN or might become so, and the hybrid hasn't tested any other charge. The valence-band top is the perfect cell's highest level, moved by r²SCAN's step from its k-point to the true top, and the gap of 3.4 eV is HSE06's by our DFT code.", "As the Fermi level rises through the gap, the defect's charge goes from +1 to 0. (+1/0) is shallow: no deeper state of its electron was found, and a hydrogen-like model with a calculated band mass of 0.84 free-electron masses binds it by under 0.01 eV. No negative state was found to be stable in the gap.", "Counting from the valence-band top, the study from r²SCAN's energies, in the same gap, has (+1/0) shallow, under 0.01 eV from the conduction-band bottom by a hydrogen-like model.", "At a charge of +1, it has 2 Ti at 2.32 Å, 4 Sr at 2.77 to 3.03 Å and 1 O at 2.80 Å, where O had 2 Ti at 1.96 Å, 4 Sr at 2.76 Å and 1 O at 2.77 Å, and lies 0.3 Å off the site.", "In HSE06 some of the charge is in a band at a charge of 0, so that state is left out.", "At a charge of −1 the extra electrons spread widely from each of the search's usual starting structures that settled in PBEsol, whose conduction band lies too low. So two distorted starting structures were relaxed again at a k-point where that band lies 0.09 eV higher. None gave a settled structure with those electrons localised in the gap. A DX centre isn't ruled out.", "These further numbers aren't settled. A state at a charge of 0 isn't counted, since some of the charge is in a band. If it is counted, then by HSE06's own states, at +1 and 0, (+1/0) lies 0.15 eV inside the conduction band. The energy of so spread an electron depends on the cell. At its one k-point, the perfect crystal's lowest empty level lies 0.37 eV above the conduction-band bottom, and the electron gains up to 0.18 eV by exchange with itself."]}, "run_times": {"this_property": ["Our DFT code, r²SCAN single point, 2 runs (10 atoms): 5 s (75 k-points) and 8 s (7×7×7 k-mesh) on 4 vCPUs (AMD EPYC).", "Our DFT code, HSE06 single point with band energies (10 atoms, 75 k-points, bands at 3 k-points): 20 s on 16 vCPUs (AMD EPYC).", "Our DFT code, r²SCAN single point with band energies (10 atoms, 6×6×6 k-mesh, bands at 4 k-points): 7 s on 4 vCPUs (AMD EPYC).", "Our DFT code, r²SCAN DFPT Γ-point phonons, permittivity and Born charges with their ground state (10 atoms, 5×5×5 k-mesh, further k-points of its own for the field's response): 16 s on 16 vCPUs (AMD EPYC).", "pydefect, finite-size charge corrections, 8 runs: 2 to 5 s each on 4 vCPUs (AMD EPYC), summing to 19 s.", "Its runs, timed or not, include those on the perfect crystal, and the semilocal search for the defect's structures."]}}